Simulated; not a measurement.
{"formula": "Mg2FeSbO6", "space_group": "P2_1/m", "property": "refractive index and optical absorption", "method": {"name": "r²SCAN+U by independent particles, moved to HSE06's gap, without excitons, local fields, phonons or spin–orbit coupling", "program": "dft", "known_error": "We have no test on magnets, and in our tests on 54 other crystals with direct gaps over 1.2 eV, it missed the refractive index measured below the gap by 3% on average."}, "notes": ["In a magnet one shift for all transitions is crude, and those within an ion's own shell, which colour many such crystals, are missing. If p, d or f levels of Sb form a band edge, spin–orbit coupling mixes them, which can brighten a weak or forbidden transition, though not one that parity forbids, and can shrink the spread between polarisations.", "The onsets share the error of HSE06's gap. In our tests on 44 magnetic insulators of 3d metals, HSE06 missed the measured gap, mostly an edge of absorption, by 0.7 eV on average, and was usually too wide.", "The remaining notes are on the crystal's structure and ground state.", "In our tests on oxides, the gap in r²SCAN with a U missed measured ones by 0.5 eV on average, and was about as often too wide as too narrow.", "r²SCAN+U can choose the wrong magnetic order, or give one to a crystal that really has none."], "caution": "The crystal's structure or ground state is in some doubt; see the notes after the results.", "values": {"refractive_index_at_long_wavelengths": 1.98, "electronic_permittivity": 3.92, "refractive_index_at_589_nm": 2.04, "refractive_index_at_589_nm_by_polarisation": {"at 25° from a": 2.0, "at 26° from c": 2.03, "along b": 2.08}, "birefringence_at_long_wavelengths": 0.056, "birefringence_at_589_nm": 0.074, "abbe_number": 23, "onset_of_direct_absorption_at_1_per_μm_eV": 3.82, "onset_above_band_gap_eV": 0.01, "onset_of_direct_absorption_at_10_per_μm_eV": 3.97, "direct_absorption_at_589_nm_per_μm": 0, "efficiency_of_an_ideal_solar_cell_0.5_μm_thick_by_direct_absorption_percent": 0.2}, "structure": {"cell": {"a": 5.143, "b": 7.54, "c": 5.339, "beta": 90.61}, "sites": [["Mg", "2e", 0.0184, 0.25, 0.5701], ["Mg", "2e", 0.5068, 0.25, 0.0376], ["Fe", "2a", 0, 0, 0], ["Sb", "2d", 0.5, 0, 0.5], ["O", "2e", 0.6384, 0.25, 0.429], ["O", "2e", 0.8787, 0.25, 0.9313], ["O", "4f", 0.1829, 0.0691, 0.3226], ["O", "4f", 0.3283, 0.069, 0.8105]], "relaxed_in": "r²SCAN+U (U = 2.5 eV on Fe)", "starting_structure": "a calculated one from the Alexandria database"}, "ground_state": {"method": "r²SCAN+U", "program": "dft", "energy_above_hull_meV_per_atom": 87, "magnetic_order": "antiferromagnetic"}, "notes_on_the_results": {"notes": ["Every transition is moved up by 1.02 eV, which makes the least direct gap 3.81 eV, as in HSE06. That is also its band gap.", "The transition across r²SCAN+U's least direct gap is weak: its Kane energy 2|p|²/m is 0.08 eV, as a mean over polarisations. Several states lie at each end, and the Kane energy is summed over those at one end. The first transition at that point whose mean Kane energy is 1 eV or more lies 1.05 eV higher.", "Some polarisation reaches 1 per μm at 3.81 eV, and at 3.96 eV all of them do, a spread of 0.15 eV. The first polarisation lies along b and the last at 15° from a, 90° apart.", "Up to 11 eV, the mean ε₂, smoothed by 0.1 eV, has peaks of 1.3 at 4.0 eV, 3.3 at 4.9 eV and 3.4 at 6.0 eV.", "The remaining notes are on the crystal's structure and ground state.", "Another structure of this formula, one from Alexandria in space group R3, lies 71 meV per atom below the crystal."]}, "run_times": {"this_property": ["HSE06 single point with band energies (40 atoms, 3×3×3 k-mesh, bands at 8 k-points, spin-polarised): 47 s on 32 vCPUs (AMD EPYC).", "r²SCAN+U single point with independent-particle optics (40 atoms, 96 k-points, 48-point k-mesh for the optics, 293 bands, k·p interpolation between the k-points, spin-polarised): 1.9 min on 16 vCPUs (AMD EPYC).", "r²SCAN+U single point with independent-particle optics (40 atoms, 96 k-points, 1 k-point for the optics, 77 empty bands, spin-polarised): 54 s on 16 vCPUs (AMD EPYC).", "Together these used 69 vCPU-minutes."]}}